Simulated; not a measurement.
{"formula": "BiCo2F9", "space_group": "C2", "property": "pair of antisites", "of": {"defect": "Bi and Co on each other's sites", "charge": 0}, "method": {"name": "r²SCAN+U (U = 2.3 eV on Co) supercell, relaxed in a fixed cell", "program": "dft", "known_error": "It wasn't checked against measurement; in our tests larger cells changed it by up to 0.52 eV, and may change it by more where the two atoms aren't neighbours or leave their sites."}, "notes": ["Only the neutral defect was calculated, though in a crystal with a gap a charged one may cost less.", "The values leave out spin–orbit coupling.", "The remaining notes are on the crystal's structure and ground state.", "In our tests on five chlorides and bromides, the gap in r²SCAN with a U was up to 1.5 eV too narrow. We have tested no fluoride, whose gap may be several eV too narrow.", "r²SCAN+U can choose the wrong magnetic order, or give one to a crystal that really has none.", "With a U, an order of the d orbitals can distort a crystal far more than it really does."], "caution": "The crystal's structure or ground state is in some doubt; see the notes after the results.", "structure": {"cell": {"a": 8.575, "b": 5.222, "c": 7.346, "beta": 90.66}, "sites": [["Bi", "2a", 0, 0, 0], ["Co", "4c", 0.1688, 0.4986, 0.3539], ["F", "2b", 0, 0.6259, 0.5], ["F", "4c", 0.0213, 0.3375, 0.2079], ["F", "4c", 0.1612, 0.7841, 0.1806], ["F", "4c", 0.1749, 0.8499, 0.8032], ["F", "4c", 0.1907, 0.1859, 0.5063]], "relaxed_in": "r²SCAN+U (U = 2.3 eV on Co)", "starting_structure": "a calculated one, made by putting other elements into a structure from the Materials Project or the Crystallography Open Database and relaxing it with the learned potential PET-OMat"}, "values": {"energy_to_exchange_two_nearby_atoms_eV": null}, "ground_state": {"method": "r²SCAN+U", "program": "dft", "energy_above_hull_meV_per_atom": 44, "magnetic_order": "antiferromagnetic"}, "notes_on_the_results": {"notes": ["Its energy isn't settled. It changes how the orbitals are filled over 5.0 Å away, so the supercell has left the crystal's state. In a supercell of 96 atoms that repeats every 11.5 Å, the calculation gave 0.55 eV for the exchange of Bi–Co (3.94 Å). A lone swap's energy in this crystal may be very different, so nothing here counts as a value. A learned potential (PET-OMat) gave DFT its first guess.", "The remaining notes are on the crystal's structure and ground state.", "The crystal's relaxation began in space group P321 with 12 atoms in the primitive cell, and didn't keep that symmetry."]}, "run_times": {"this_property": ["The learned potential PET-OMat, relaxations of a supercell with an antisite pair (96 atoms, 2 defect positions): 69 s on 16 vCPUs (Intel Xeon).", "r²SCAN+U relaxation in a fixed cell, 3 runs (96 atoms, 8 k-points, spin-polarised): from 5.9 min (8 steps) to 13 min (13 steps) on 16 vCPUs (AMD EPYC), summing to 28 min.", "r²SCAN+U single point, 5 runs (spin-polarised): from 21 s (12 atoms, 144 k-points) to 5.5 min (96 atoms, 8 k-points) on 16 vCPUs (AMD EPYC), summing to 12 min.", "r²SCAN+U single point (12 atoms, 64 k-points, spin-polarised): 25 s on 4 vCPUs (Intel Xeon).", "Together these used 11 vCPU-hours.", "Its runs, timed or not, include those on the perfect crystal."]}}